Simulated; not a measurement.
{"formula": "Mg2Pt3O8", "space_group": "C2/m", "property": "orbital make-up of the electronic states", "method": {"name": "r²SCAN, with Löwdin's projections of the states", "program": "our DFT code", "known_error": "In our tests on 61 crystals, our DFT code and VASP agreed within 0.05 eV on a centre and 1 point on a share nine times in ten, but another choice of orbitals often changes a share by 10 to 60% of itself, and typically moves a centre by 0.1 eV, or by 0.3 for an early metal's d and 0.7 for a metal's p."}, "notes": ["Our DFT code projects the states on free atoms' orbitals, made orthogonal by Löwdin's method, and our own script averages over energy, so counts and shares are approximate.", "A shell's centre is the mean energy of the middle 80% of its filled states, over all its element's atoms, and its marks are the means around their 10% and 90% points. Its count includes its share of the bonds, so a formally empty shell has one too.", "What a shell has below the lowest energy that is counted, as in the 2s bands of N, O and F, is left out, so its count can be short.", "Energies are from the valence-band top, and states are counted down to −12 eV. A shell may have gaps between its marks, so its centre is a mean and needn't be a level. Weight in a distant band can pull a mark far out, and the centre too.", "The shares of the highest filled and the lowest empty state are means over any states that are degenerate with them. Those within 0.3 eV can differ, since a flatter band nearby can outweigh that state.", "The rest of the states lies in shells that aren't named, such as most elements' outer s, or in no orbital, as between the atoms. Most metals' empty p shells aren't projected on, so their neighbours' counts and shares take in part of that weight.", "These states are calculated without spin–orbit coupling, which would split Pt 5d.", "The remaining notes are on the crystal's structure and ground state.", "In our tests on compounds of Rh, Ir, Pd, Pt or Au with oxygen or a halogen, the gap in r²SCAN was typically 30 to 50% narrower than HSE06's, which may itself be too wide."], "structure": {"cell": {"a": 9.634, "b": 6.03, "c": 5.297, "beta": 100.75}, "sites": [["Mg", "4i", 0.2976, 0, 0.9202], ["Pt", "2a", 0, 0, 0], ["Pt", "4h", 0, 0.2516, 0.5], ["O", "4i", 0.1046, 0, 0.3645], ["O", "4i", 0.3961, 0, 0.6274], ["O", "8j", 0.1224, 0.2276, 0.8574]], "relaxed_in": "r²SCAN", "starting_structure": "a calculated one from the Alexandria database"}, "values": {"filled_shells": {"Pt 5d": {"electrons_per_atom": 7.6, "centre_eV": -4.04, "lower_mark_eV": -7.4, "upper_mark_eV": -0.9}, "O 2p": {"electrons_per_atom": 5.0, "centre_eV": -4.17, "lower_mark_eV": -7.1, "upper_mark_eV": -1.2}}, "shares_within_0.3_eV_of_the_valence_band_top_percent": {"O 2p": 58, "Pt 5d": 39, "the rest": 3}, "shares_within_0.3_eV_of_the_conduction_band_bottom_percent": {"Pt 5d": 50, "O 2p": 35, "the rest": 15}, "shares_of_the_highest_filled_state_percent": {"O 2p": 62, "Pt 5d": 36, "the rest": 2}, "shares_of_the_lowest_empty_state_percent": {"Pt 5d": 51, "O 2p": 32, "the rest": 17}}, "ground_state": {"method": "r²SCAN", "program": "our DFT code", "energy_above_hull_meV_per_atom": 35, "magnetic_order": "none"}, "notes_on_the_results": {"notes": ["The remaining notes are on the crystal's structure and ground state.", "Another structure of this formula, one built by analogy with a form of Ca₂Pt₃O₈, in space group R-3m, lies 8 meV per atom below the crystal."]}, "run_times": {"this_property": ["Our DFT code, r²SCAN single point with density of states (13 atoms, 5×5×5 k-mesh, 11×11×11 k-mesh for the density of states): 18 s on 16 vCPUs (AMD EPYC)."]}}